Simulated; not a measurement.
{"formula": "Cs2ThCl6", "space_group": "P-3m1", "property": "band gap under pressure", "method": {"name": "r²SCAN+rVV10, from cells of slightly less and more volume with the shape and atoms relaxed, at 0 K", "program": "dft", "known_error": "In our tests of r²SCAN on nine mostly stiff crystals without moments, the gap's dE/d ln V was on average 1.0 eV from the measured one and its dE/dP 7 meV per GPa, though a soft crystal's error per GPa can be many times that."}, "notes": ["The slopes leave out spin–orbit coupling, which can change them.", "The remaining notes are on the crystal's structure and ground state.", "A real form can lie above another if it is made at high pressure or temperature. DFT can also misrank two forms, as r²SCAN puts rutile above anatase, and hcp Co above bcc.", "The gap of a halide in r²SCAN+rVV10 is typically 25 to 35% too narrow, by our tests."], "caution": "Some of these results are doubtful; see the notes after them.", "structure": {"cell": {"a": 7.541, "c": 5.972}, "sites": [["Cs", "2d", "1/3", "2/3", 0.2624], ["Th", "1a", 0, 0, 0], ["Cl", "6i", 0.1718, 0.8282, 0.754]], "relaxed_in": "r²SCAN+rVV10", "starting_structure": "a measured one from the Crystallography Open Database"}, "values": {"gap_slope_with_pressure_meV_per_GPa": 5.8, "gap_slope_with_log_volume_eV": -0.1, "least_direct_gap_slope_with_log_volume_eV": -0.15, "hydrostatic_bulk_modulus_GPa": 17.5}, "ground_state": {"method": "r²SCAN+rVV10", "program": "dft", "energy_above_hull_meV_per_atom": 14, "band_gap_eV": 5.2, "band_gap_with_spin_orbit_eV": 5.15, "magnetic_order": "none"}, "notes_on_the_results": {"notes": ["With 2% less and more volume (steps of 0.02 in ln V), and the shape and atoms relaxed, the pressure changes by +0.37 and −0.32 GPa, which is a bulk modulus of 17.5 GPa. Each 1% of volume changes a by 0.31% and c by 0.38%.", "The r²SCAN+rVV10 gap changes by +3 meV when squeezed and by −1 meV when stretched, so dE/d ln V is −0.10 eV and dE/dP is 5.8 meV per GPa. The two sides differ, so that slope is rough.", "The least direct gap changes by +4 meV when squeezed and by −2 meV when stretched, so its dE/d ln V is −0.15 eV and its dE/dP is 8.7 meV per GPa.", "A slope of under 1 eV in the volume is within the method's error, so even its sign is unsure.", "The remaining notes are on the crystal's structure and ground state.", "The crystal lies 14 meV per atom above another structure of this formula, one from our own calculations in space group C2/c."]}, "run_times": {"this_property": ["r²SCAN+rVV10 relaxation in a fixed cell, 5 runs (9 atoms, 175 k-points): from 6 s (1 step) to 15 s (2 steps) on 16 vCPUs (AMD EPYC), summing to 51 s.", "r²SCAN+rVV10 single point with band energies, 3 runs (9 atoms, 36 k-points, bands at 35 k-points): 12 to 13 s each on 4 vCPUs (AMD EPYC), summing to 37 s.", "Together these used 16 vCPU-minutes."]}}